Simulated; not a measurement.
{"formula": "Sr3Ga2As4", "space_group": "C2/c", "property": "lattice thermal conductivity", "of": {"temperature_K": 300}, "method": {"name": "the phonons' Boltzmann equation with three-phonon, four-phonon and isotope scattering, and wave-like tunnelling between branches, on forces from r²SCAN+rVV10", "program": "The DFT code, phono3py 4.13 and FourPhonon 1.3, with our own scripts for the force constants", "known_error": "In our test of r²SCAN near 300 K on 44 crystals that are bonded in three dimensions, it lay typically 13% above single crystals' measured values and 50% above polycrystals', and one in ten was off by a factor of 2."}, "notes": ["The crystal is taken as perfectly ordered, and any mixing of its elements on one kind of site, as in a solid solution, would usually lower the conductivity, and greatly if their masses differ widely.", "The conductivity is a mean over directions, for the perfect lattice as it is at 0 K, whether or not that survives to this temperature.", "The force constants were fitted to the forces in 78 randomly displaced supercells, with Born charges found by perturbation theory with r²SCAN.", "The strongest bonds set the cubic forces' share, which says little of a loosely held atom.", "The carriers' medians are weighted by the heat that each mode carries, and that of the free path needn't be the product of the other two. These medians follow whichever modes still carry the heat, so more scattering can raise them.", "Branches are counted from the lowest at each wavevector.", "The phonons' mesh has 350 wavevectors, and a listed mode's share of the heat is that of all its equivalent wavevectors together. The modes nearest Γ also stand for the longer waves that the mesh misses, so their shares, and those of the lowest frequencies, depend on the mesh.", "Tunnelling between branches is in the conductivity, and is left out of the shares of the heat and of the medians.", "The grains' walls are taken to scatter every phonon. The values by axis within one grain have the bulk crystal's tunnelling.", "An element's sites are numbered in the order in which the structure lists them.", "Wavevectors q are in the reciprocal axes of the conventional cell."], "caution": "The crystal's structure or ground state is in some doubt; see the notes after the results.", "structure": {"cell": {"a": 13.494, "b": 10.486, "c": 6.786, "beta": 90.34}, "sites": [["Sr", "4e", 0, 0.1003, 0.25], ["Sr", "8f", 0.1231, 0.3727, 0.9656], ["Ga", "8f", 0.2037, 0.1206, 0.583], ["As", "8f", 0.1169, 0.3249, 0.477], ["As", "8f", 0.1563, 0.0848, 0.9282]], "relaxed_in": "r²SCAN+rVV10", "starting_structure": "a calculated one from the Materials Project"}, "values": {"conductivity_W_per_m_K": 1.8, "conductivity_by_axis_W_per_m_K": {"a": 1.8, "b": 2.0, "c": 1.6}, "principal_conductivities_W_per_m_K": [1.4, 2.0, 2.0], "isotopically_pure_conductivity_W_per_m_K": 1.8, "conductivity_in_100_nm_grains_W_per_m_K": 1.3, "conductivity_by_axis_within_one_100_nm_grain_W_per_m_K": {"a": 1.2, "b": 1.5, "c": 1.2}, "frequency_below_which_heat_is_carried_in_100_nm_grains_cm-1": {"50%": 45, "90%": 120}, "percent_of_heat_by_the_lowest_three_branches_in_100_nm_grains": 59, "lattice_thermal_diffusivity_mm2_per_s": 1.2, "isochoric_heat_capacity_MJ_per_m3_K": 1.49, "heat_carriers": {"median_free_path_nm": 32, "median_speed_km_per_s": 2.3, "median_lifetime_ps": 12, "percent_of_heat_capacity_that_carries_half_the_heat": 0.59}, "frequency_below_which_heat_is_carried_cm-1": {"50%": 37, "90%": 105}, "percent_of_heat_by_frequency_cm-1": {"0 to 20": 17, "20 to 40": 39, "40 to 60": 16, "60 to 80": 8, "80 to 100": 9, "100 to 120": 4, "120 to 140": 3, "over 140": 4}, "percent_of_heat_by_branch": {"1": 22, "2": 27, "3": 21, "4": 1, "5": 2, "6": 2, "7 to 54": 24}, "modes_that_carry_the_most_heat": [{"branch": 1, "at": "q = (1/5, 0, 0)", "equivalent_wavevectors": 2, "frequency_cm-1": 11, "speed_km_per_s": 2.5, "lifetime_ps": 130, "percent_of_heat": 3.6}, {"branch": 2, "at": "q = (0, 1/5, 0)", "equivalent_wavevectors": 2, "frequency_cm-1": 16, "speed_km_per_s": 2.5, "lifetime_ps": 77, "percent_of_heat": 3.0}, {"branch": 3, "at": "q = (1/5, 1/5, 0)", "equivalent_wavevectors": 4, "frequency_cm-1": 36, "speed_km_per_s": 4.4, "lifetime_ps": 16, "percent_of_heat": 2.9}, {"branch": 3, "at": "q = (1/5, 0, 0)", "equivalent_wavevectors": 2, "frequency_cm-1": 22, "speed_km_per_s": 4.3, "lifetime_ps": 34, "percent_of_heat": 2.6}, {"branch": 3, "at": "q = (0, 1/5, 0)", "equivalent_wavevectors": 2, "frequency_cm-1": 31, "speed_km_per_s": 4.7, "lifetime_ps": 19, "percent_of_heat": 2.5}, {"branch": 2, "at": "q = (1/5, 0, 0)", "equivalent_wavevectors": 2, "frequency_cm-1": 12, "speed_km_per_s": 2.5, "lifetime_ps": 93, "percent_of_heat": 2.3}, {"branch": 1, "at": "q = (0, 0, 1/7)", "equivalent_wavevectors": 2, "frequency_cm-1": 15, "speed_km_per_s": 2.6, "lifetime_ps": 50, "percent_of_heat": 2.2}, {"branch": 3, "at": "q = (0, 1/5, 1/7)", "equivalent_wavevectors": 4, "frequency_cm-1": 39, "speed_km_per_s": 4.1, "lifetime_ps": 12, "percent_of_heat": 2.2}], "heat_capacity_weighted_anharmonic_linewidth_percent_of_frequency": 1.7, "cubic_forces_at_classical_thermal_displacements_percent_of_harmonic": 19, "four_phonon_percent_of_heat_carrying_phonons_scattering": 8, "tunnelling_percent_of_conductivity": 11}, "ground_state": {"method": "r²SCAN+rVV10", "program": "dft", "energy_above_hull_meV_per_atom": 0, "magnetic_order": "none"}, "notes_on_the_results": {"notes": ["The direction of the lowest principal value lies 31° from the normal to a and b.", "The conductivity would be 9% higher without four-phonon scattering, and unchanged in the relaxation-time approximation.", "Our own correction for the longest sound waves, which phono3py's mesh samples poorly, gives 14% of the conductivity.", "Tunnelling isn't calculated again for the mean values without four-phonon scattering, with one isotope of each element and in grains, but is held at 0.19 W/(m K).", "By the fitted force constants, the lowest optical mode at Γ is 54 cm⁻¹, moving the atoms mostly along c, with 84% of its kinetic energy on Sr (80% on Sr2) and 13% on As; and the lowest mode of the waves that double the cell, at q = (1/2, 1/2, 0), is 41 cm⁻¹, moving the atoms mostly along c, with 47% of its kinetic energy on As (29% on As2 and 19% on As1), 28% on Sr (18% on Sr1 and 10% on Sr2) and 24% on Ga.", "A separate calculation of its harmonic spectrum, by frozen waves, found no imaginary mode at its own wavevectors.", "The remaining notes are on the crystal's structure and ground state.", "At its size, the gap in r²SCAN+rVV10 is typically 20 to 40% too narrow, by our tests, and can be under half the real one."]}, "run_times": {"this_property": ["Drawing of randomly displaced supercells: 2 s on 4 vCPUs (AMD EPYC).", "r²SCAN+rVV10 single point, 82 runs: from 11 s (54 atoms, 4 k-points) to 84 s (90 atoms, 6 k-points) on 16 vCPUs, summing to 41 min.", "r²SCAN DFPT permittivity and Born charges with their ground state (18 atoms, 50 k-points, further k-points of its own for the field's response): 2.5 min on 16 vCPUs (AMD EPYC).", "phono3py and FourPhonon, phonon Boltzmann transport with three-phonon scattering and randomly sampled four-phonon processes, after a fit of force constants to given forces (18 atoms, 350 three-phonon q-points): 4.0 min on 16 vCPUs (Intel Xeon).", "Together these used 13 vCPU-hours."]}}